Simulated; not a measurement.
{"formula": "MgTi3Ni4", "space_group": "R-3m", "property": "plasma frequency and Fermi velocity", "method": {"name": "r²SCAN", "program": "The DFT code and BoltzTraP2 26.3.1", "known_error": "In our tests on 28 metals, its plasma frequencies missed the measured ones by 13% in the median and were mostly too high, most of all in the magnets Fe and FeSn, at 1.7 and 2.6 times the measured."}, "notes": ["BoltzTraP2 interpolated the bands from 512 irreducible k-points. The sums over the Fermi surface are at 300 K, without spin–orbit coupling. The plasma frequency is Drude's, unscreened. All electrons are taken to have one mean free path λ, which isn't calculated. Correlations that make electrons heavier are left out.", "These are the figures of the magnetic order that is given, and can change much with that order."], "caution": "The crystal's structure or ground state is in some doubt; see the notes after the results.", "structure": {"cell": {"a": 4.229, "c": 20.882}, "sites": [["Mg", "3a", 0, 0, 0], ["Ti", "3b", 0, 0, 0.5], ["Ti", "6c", 0, 0, 0.2535], ["Ni", "6c", 0, 0, 0.1334], ["Ni", "6c", 0, 0, 0.3835]], "relaxed_in": "r²SCAN", "starting_structure": "a calculated one from the Alexandria database"}, "values": {"plasma_frequency_eV": 2.92, "rms_fermi_velocity_1e5_m_per_s": 2.51, "resistivity_times_mean_free_path_1e-16_ohm_m2": 15.8, "lowest_plasma_frequency_eV": 2.31, "highest_plasma_frequency_eV": 3.18, "resistivity_times_mean_free_path_along_best_axis_1e-16_ohm_m2": 13.5, "resistivity_times_mean_free_path_along_worst_axis_1e-16_ohm_m2": 24.0}, "ground_state": {"method": "r²SCAN", "program": "dft", "energy_above_hull_meV_per_atom": 45, "magnetic_order": "antiferromagnetic", "kind_of_order_is_decided_in_this_method": false}, "notes_on_the_results": {"notes": ["The plasma frequency is 3.18 eV in the ab plane and 2.31 along c, with a root mean square of 2.92. On their own k-mesh, these sums have 0.70 states per eV and atom at the Fermi level.", "The resistivity times λ is 13.5 × 10⁻¹⁶ Ω m² in the ab plane and 24.0 along c, with a harmonic mean of 15.8.", "The remaining notes are on the crystal's structure and ground state.", "The magnetic order is undecided, since the lowest states are too close to rank with confidence. Only some starts reach its moments, and DFT often gives such a metal moments that the real one lacks, so this one's may not be real."]}, "run_times": {"this_property": ["r²SCAN single point with band energies, 5 runs (8 atoms, 864 k-points, spin-polarised): from 25 s (bands at 98 k-points) to 43 s (bands at 320 k-points) on 16 vCPUs (AMD EPYC), summing to 2.8 min.", "BoltzTraP2, band interpolation and Boltzmann transport, 3 runs (8 atoms, 12 bands): from 7 s (98 irreducible k-points) to 10 s (512 irreducible k-points) on 4 vCPUs (AMD EPYC), summing to 25 s.", "Together these used 47 vCPU-minutes."]}}